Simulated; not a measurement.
{"title": "Cl* + H* → HCl(g), at neighbouring atoms of two dimers in one row (Si–Cl and Si–H) on otherwise H-covered Si(001)-2×1, with one Sn atom as the first atom's partner in its dimer", "sort": "recombinative desorption", "process": "epitaxy on Si from the vapour, or its doping, pretreatment or contamination", "equation": "Cl* + H* → HCl(g)", "surface": "H-covered Si(001)-2×1, with one Sn atom as the first atom's partner in its dimer: rows of dimers, eight to a cell. Each dangling bond bears H, except at the reacting site. The site is neighbouring atoms of two dimers in one row (Si and Si), of which the first bears Cl and the second H. In the equation, * marks a group on the surface.", "series": [{"series": "recombinative desorption, as a guest atom changes (reaction: Cl* + H* → HCl(g); crystal: Si; face: (001)-2×1; cover of the other sites: H; at neighbouring atoms of two dimers in one row (Si–Cl and Si–H))", "what_changes": "a guest atom", "here": "with one Sn atom as the first atom's partner in its dimer"}, {"series": "recombinative desorption, as the reaction changes (crystal: Si; face: (001)-2×1; cover of the other sites: H; site: neighbouring atoms of two dimers in one row; a guest atom: with one Sn atom as the first atom's partner in its dimer)", "what_changes": "the reaction", "here": "Cl* + H* → HCl(g), at neighbouring atoms of two dimers in one row (Si–Cl and Si–H)"}, {"series": "recombinative desorption, as the cover of the other sites changes (reaction: Cl* + H* → HCl(g); crystal: Si; face: (001)-2×1; a guest atom: with one Sn atom as the first atom's partner in its dimer; at neighbouring atoms of two dimers in one row (Si–Cl and Si–H))", "what_changes": "the cover of the other sites", "here": "H"}, {"series": "recombinative desorption, as the crystal changes (reaction: Cl* + H* → HCl(g); face: (001)-2×1; cover of the other sites: H; site: neighbouring atoms of two dimers in one row; a guest atom: with one Sn atom as the first atom's partner in its dimer)", "what_changes": "the crystal", "here": "Si, at neighbouring atoms of two dimers in one row (Si–Cl and Si–H)"}], "method": {"slab": "The slab has 7 atomic layers, and was built at the bulk's r²SCAN+rVV10 lattice constants. Its lowest two layers are held, as is the underside's ending of H. The top's reconstruction and cover were chosen, and weren't tested against others. For this record DFT relaxed all but the 64 held atoms of the slab's 160 (SnSi₁₁₁H₄₇Cl), in a periodic cell of 15.37 by 15.37 Å at 90° (2.36 nm²) that is 22.5 Å high.", "dft": "Plane-wave PAW DFT in our DFT code, with a cutoff of 510 eV (around which the plane waves fade out), the single k-point (0.25, 0.25), Gaussian smearing of 0.02 eV and a dipole correction. Each gas is one molecule in a box, at the same cutoff. Structures were converged on r²SCAN+rVV10's own forces, to 0.03 eV/Å unless a doubt says otherwise, by our optimiser, in which a learned potential only chooses the next point. Each energy is then a single point with a search for lower electronic states, magnetic ones included. The values in HSE06-D3(BJ), rev-vdW-DF2 and RPBE are such single points on r²SCAN+rVV10's structures, and not those methods' own minima or saddles. RPBE has no dispersion term, so can put a state that dispersion binds, as it does a large adsorbed molecule, far too high.", "search": "Paths were searched with the potential PET-MAD (PET-MAD-S 1.6, learned from r²SCAN without spin), with D3(BJ) added. From 1 choice of reacting atoms it relaxed 240 poses with the bonds half made, tried to climb from 1 of them to saddles, and drove the bonds from 30 other starts, and found 30 paths, repeats included. One of the lowest paths was then tried in DFT. A path, or another reaction altogether, may exist.", "zero_point_terms": "They are harmonic, from the vibrations of 11 atoms at and around the reacting bonds, with all the others held. Each is for r²SCAN+rVV10's own states, and needn't suit a method whose value is between others."}, "known_errors": ["This sort of step missed our check against measurements. Against 6 measured barriers to the desorption of H₂ from Si, Ge and diamond, and of HCl and HBr from Ge, with zero-point terms added and the lowest of our mechanisms for each, r²SCAN+rVV10 was off by 0.33 eV on average (15% of their mean size), and too high in 4. On the same structures the error was 0.34 eV (15%) in HSE06-D3(BJ), 0.43 eV (19%) in rev-vdW-DF2, 0.49 eV (21%) in RPBE. Of 8 differences over 0.3 eV between those cases, r²SCAN+rVV10 had the right sign in 8, and was off by 0.63 eV (39%) on average. Most of the references rest on desorption peaks with an assumed prefactor, and are uncertain by about 15%. The largest misses, on diamond, are each for one mechanism. ", "In 94 random steps of this kind, a second search with two to four times the tries found a path more than 0.1 eV lower, or one with no barrier, in 6, where barriers averaged 1.0 eV. Six slower ones hadn't ended, and neither search can find a mechanism that wasn't among its routes.", "On our structures, mostly of non-metals, VASP's single points repeated 133 of r²SCAN+rVV10's barriers to 0.008 eV on average (1% of their mean size), and 159 reaction energies to 0.012 eV (1%). A finer k-mesh moved such values by under 0.01 eV on average (under 1%), and by 0.17 eV at most.", "Energies are electronic ones, extrapolated to no smearing, with no zero-point, thermal or entropy terms and no spin–orbit coupling. They hold for this slab and coverage, and the slab's size wasn't varied for this case."], "reacting_bonds": {"where_the_product's_search_began": "the two groups join and leave", "bonds_to_form": ["Cl160–H159"], "bonds_to_break": ["Si15–H159"], "bonds_free_to_break_or_stay": ["Si11–Cl160"]}, "outcome": "No path for this step was found, so the barrier is unknown. One search ended thus: “The path has a hump, at which no saddle was found.” The product is the lowest that a separate search with the potential found, relaxed by DFT.", "values": [{"quantity": "barrier", "definition": "No path was found.", "eV": null}, {"quantity": "reaction energy", "definition": "The energy of the products apart less that of the surface before the step. It's negative where the step releases energy. The surface after is the lowest of 3 relaxed forms.", "eV": {"r²SCAN+rVV10": 3.15, "HSE06-D3(BJ)": 3.15, "rev-vdW-DF2": 3.08, "RPBE": 2.73}, "agreement": "The slab's 3 methods with dispersion agree on the sign, and span 0.07 eV, or 2% of r²SCAN+rVV10's value. RPBE, without dispersion, has the same sign as r²SCAN+rVV10.", "zero_point_term_to_add_eV": {"r²SCAN+rVV10": -0.08}}], "states": {"about": "All of these are r²SCAN+rVV10's, unless a key names another method. An atom's number is its place in the cell, and a bonded neighbour is any atom within about 1.3 times the sum of the covalent radii, which at a saddle can be a mere contact. Energies count from the surface before the step, with any arriving gas far away. Stiff vibrations are the harmonic ones above 1300 cm⁻¹, of the atoms around the reacting bonds alone. Bader's charges are left out where their basins were doubtful, and on a slab with covalent bonds between like atoms, where their signs can mislead. Löwdin's are on another scale, and are too positive by the electrons that their orbitals miss, as their mean shows. Atoms' moments are Hirshfeld's. A slab's gap and edges are those of the whole thin slab at its k-points, surface states and underside included, so they aren't the material's own. Those points omit Γ, so they can overstate even the slab's gap, and serve only to compare states. Where a molecule has no bound empty level, its LUMO is a state of its box. The dipole is the whole cell's, and is positive where its positive end is on top.", "in_order": [{"state": "the surface before the step", "is": "a minimum", "energy_eV": 0.0, "lengths_Å": {"Cl160–H159": 3.94, "Si15–H159": 1.49, "Si11–Cl160": 2.09}, "stiff_vibrations_per_cm": [1873, 2156, 2165], "bonded_neighbours_Å": {"Si11": "Cl160 2.09, Si23 2.35, Si27 2.35, Sn12 2.63", "Si15": "H159 1.49, Si31 2.36, Si27 2.36, Si16 2.41", "H159": "Si15 1.49", "Cl160": "Si11 2.09"}, "loewdin_charges_e": {"Si11": 0.33, "Si15": 0.15, "H159": -0.04, "Cl160": -0.24, "mean of all atoms": 0.04}, "gap_eV": {"r²SCAN+rVV10": 1.98, "HSE06-D3(BJ)": 2.44}, "band_edges_from_the_vacuum_eV": {"r²SCAN+rVV10": {"highest_filled": -5.45, "lowest_empty": -3.47}, "HSE06-D3(BJ)": {"highest_filled": -5.71, "lowest_empty": -3.27}}, "dipole_e_Å": 0.09}, {"state": "the surface after the step", "is": "a minimum", "stiff_vibrations_per_cm": [1868, 2158], "bonded_neighbours_Å": {"Si11": "Si27 2.34, Si23 2.34, Sn12 2.63", "Si15": "Si31 2.34, Si27 2.34, Si16 2.40"}, "loewdin_charges_e": {"Si11": -0.02, "Si15": 0.03, "mean of all atoms": 0.04}, "moments_muB": {"cell": 0.0, "Si11": -0.58, "Si15": 0.57}, "gap_eV": {"r²SCAN+rVV10": 1.19, "HSE06-D3(BJ)": 1.5}, "band_edges_from_the_vacuum_eV": {"r²SCAN+rVV10": {"highest_filled": -5.14, "lowest_empty": -3.95}, "HSE06-D3(BJ)": {"highest_filled": -5.31, "lowest_empty": -3.81}}, "dipole_e_Å": 0.19}, {"state": "the leaving gas", "is": "a molecule of HCl", "lengths_Å": {"Cl160–H159": 1.28}, "stiff_vibrations_per_cm": [2974], "bonded_neighbours_Å": {"H159": "Cl160 1.28", "Cl160": "H159 1.28"}, "loewdin_charges_e": {"H159": 0.28, "Cl160": -0.19, "mean of all atoms": 0.05}, "homo_lumo_gap_eV": {"r²SCAN+rVV10": 7.77, "HSE06-D3(BJ)": 8.29}}]}, "structures": {"about": "Positions in Å of the reacting groups and the atoms that hold them, with the vacuum along +z. The slab is periodic in its plane, so two bonded atoms may be printed a cell apart. The minima and saddles are r²SCAN+rVV10's.", "the surface before the step": "Si11 8.22 7.69 15.01; Sn12 10.84 7.69 15.24; Si15 8.40 11.54 14.99; Si16 10.81 11.59 14.99; Si23 7.78 5.75 13.76; Si27 7.78 9.63 13.76; Si31 7.79 13.45 13.76; H159 7.87 11.54 16.38; Cl160 7.20 7.69 16.83", "the surface after the step": "Si11 8.23 7.68 15.03; Sn12 10.85 7.68 15.24; Si15 8.43 11.55 14.93; Si16 10.82 11.59 14.98; Si23 7.77 5.76 13.77; Si27 7.75 9.61 13.80; Si31 7.79 13.47 13.75"}, "run_times": ["relaxations with the learned potential PET-MAD and D3(BJ) (160 atoms): 50 s on 8 vCPUs (AMD EPYC).", "search for the step's paths with the learned potential PET-MAD and D3(BJ), 2 runs (160 atoms): 431 to 1,752 s each on 16 vCPUs (AMD EPYC).", "r²SCAN+rVV10 relaxation in our DFT code, with the learned potential PET-MAD choosing the steps, 5 runs (158 to 160 atoms): 82 to 318 s each on 16 vCPUs (AMD EPYC, Intel Xeon).", "r²SCAN+rVV10 single point in our DFT code, with a search for lower electronic states, 6 runs (158 to 160 atoms): 126 to 452 s each on 16 vCPUs (AMD EPYC, Intel Xeon).", "r²SCAN+rVV10 search for saddles and their ends in our DFT code, with the learned potential PET-MAD choosing the steps, 2 runs (160 atoms): 4,114 to 7,016 s each on 16 vCPUs (AMD EPYC, Intel Xeon).", "search for the lowest product with the learned potential PET-MAD and D3(BJ) (160 atoms): 143 s on 16 vCPUs (AMD EPYC).", "r²SCAN+rVV10 relaxation of a molecule in our DFT code, with the learned potential PET-MAD choosing the steps (2 atoms): 11 s on 8 vCPUs (AMD EPYC).", "r²SCAN+rVV10 single point of a molecule in our DFT code, with a search for lower electronic states (2 atoms): 12 s on 8 vCPUs (AMD EPYC).", "rev-vdW-DF2 single point of a molecule in our DFT code, with a search for lower electronic states (2 atoms): 20 s on 8 vCPUs (AMD EPYC).", "RPBE single point of a molecule in our DFT code, with a search for lower electronic states (2 atoms): 13 s on 8 vCPUs (AMD EPYC).", "HSE06-D3(BJ) single point of a molecule in our DFT code, with a search for lower electronic states (2 atoms): 22 s on 8 vCPUs (AMD EPYC).", "rev-vdW-DF2 single point in our DFT code, with a search for lower electronic states, 2 runs (158 to 160 atoms): 86 to 199 s each on 16 vCPUs (AMD EPYC, Intel Xeon).", "RPBE single point in our DFT code, with a search for lower electronic states, 2 runs (158 to 160 atoms): 79 to 161 s each on 16 vCPUs (AMD EPYC).", "HSE06-D3(BJ) single point in our DFT code, with a search for lower electronic states, 2 runs (158 to 160 atoms): 18 to 21 s each on one H200.", "r²SCAN+rVV10 force constants by finite differences in our DFT code, 2 runs (158 to 160 atoms): 1,144 to 2,348 s each on 16 vCPUs (AMD EPYC).", "r²SCAN+rVV10 force constants by finite differences in our DFT code (2 atoms): 42 s on 8 vCPUs (AMD EPYC)."]}